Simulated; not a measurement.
{"formula": "MnPtGa", "space_group": "P6_3/mmc", "property": "relaxed structure and ground state", "method": {"name": "OFR2", "program": "VASP 6.6.1", "in_general": "The crystal is relaxed with density functional theory in VASP, a plane-wave PAW code, using OFR2, a meta-GGA functional that takes the density's Laplacian in place of the orbitals' kinetic energy, with spin. DFT starts from a learned potential's guess (PET-MAD or PET-OMat) where that lies near the starting structure, and from the starting structure too where the guess goes far. A few collinear magnetic orders are tried wherever a moment survives, and the relaxation keeps the starting symmetry unless such an order lowers it. All this is at 0 K, for perfectly ordered crystals, without zero-point energy, spin–orbit coupling, a Hubbard U or long-range dispersion forces. VASP gives the energies, forces and stresses, and our own optimiser moves the atoms and the cell, with the stress corrected for the finite cutoff. In our tests 14 of 17 magnets with up to four atoms gave a result, for 4 to 38 core-hours each, and most larger ones hadn't after three hours on 16 CPUs. Its stress missed its energy's slope by enough to move the volumes of elemental H, Mn and Fe by 4 to 5%, and its forces on Zr were noisy by up to 0.08 eV/Å. Two elements that it doesn't take here converged in it to energies that seem too low by over 0.1 eV per atom, and a compound could do the same.", "caveats": ["In our tests this functional took one or more elements, which it isn't run on, to energies that seem too low by over 0.1 eV per atom. A compound could do the same."]}, "values": {"volume_Å3_per_atom": 14.6, "density_g_per_cm3": 12.12, "formation_energy_eV_per_atom": -0.498, "band_gap_eV": 0.0, "magnetic_order": "antiferromagnetic", "net_spin_moment_μB_per_formula_unit": 0.0, "largest_atomic_spin_moment_μB": 3.71}, "structure": {"cell": {"a": 4.294, "c": 5.486}, "sites": [["Mn", "2a", 0, 0, 0], ["Pt", "2c", "1/3", "2/3", 0.25], ["Ga", "2d", "1/3", "2/3", 0.75]], "relaxed_in": "OFR2", "starting_structure": "a measured one from the Crystallography Open Database", "before_relaxation": {"space_group": "P6_3/mmc", "cell": {"a": 4.328, "c": 5.576}, "sites": [["Mn", "2a", 0, 0, 0], ["Pt", "2c", "1/3", "2/3", 0.25], ["Ga", "2d", "1/3", "2/3", 0.75]]}}, "measured": ["Measured at an unlisted temperature: a = 4.328 Å and c = 5.576 Å (Journal of the Less-Common Metals 99, 125, 1984; COD 1523336). The relaxed volume is 3.1% smaller."], "notes_on_the_results": {"notes": ["Relaxed MnPtGa: space group P6_3/mmc, 6 atoms in the primitive cell, 14.60 Å³ per atom, 12.12 g/cm³", "Neighbours: Mn has 2 Mn at 2.74 Å, 6 Pt at 2.83 Å and 6 Ga at 2.83 Å. Pt has 5 Ga (3 at 2.48 and 2 at 2.74 Å) and 6 Mn at 2.83 Å. Ga has 5 Pt (3 at 2.48 and 2 at 2.74 Å) and 6 Mn at 2.83 Å. The shortest Pt–Pt distance is 3.70 Å and Ga–Ga 3.70 Å.", "Formation energy: −0.498 eV per atom, from antiferromagnetic γ-Mn (space group I4/mmm, not its usual form), fcc Pt (space group Fm-3m) and α-Ga (space group Cmce).", "Magnetism: antiferromagnetic, with no net moment. Spins are opposed in half of the Mn–Mn pairs at 2.74 Å. The spins form (001) layers 2.7 Å apart, two up and two down. The moments within atomic spheres, whose radii are about 0.4 of each atom's shortest bond and so grow with it, are Mn ±3.71; Pt ±0.12 and 0.00; Ga ±0.05 and 0.00 μB.", "This is the lowest state found from seven collinear starts. On the structure relaxed from parallel spins, rougher runs with fewer k-points give the states these energies in meV per Mn, by the share of Mn–Mn pairs that are opposed: this order (half at 2.76 Å and none at 4.29 Å), −0.5; parallel, 0; all at 2.76 Å and none at 4.29 Å, +0.7; none at 2.76 Å and 1/3 at 4.29 Å, +16.9. With each relaxed and with the full k-points, this state lies 6.6 meV per Mn below parallel spins. The list leaves out further states, from +53 up.", "Band gap (OFR2): none, so it is a metal. The density of states at the Fermi level, averaged over about 0.1 eV, is 0.41 per eV per atom."]}, "run_times": {"this_calculation": ["VASP, OFR2 single point, 5 runs (spin-polarised, light settings): from 4.0 min (6 atoms, 384 k-points) to 8.1 min (12 atoms, 192 k-points) on 4 vCPUs, summing to 30 min.", "VASP, OFR2 single point, 9 runs (spin-polarised): from 4.6 min (6 atoms, 567 k-points) to 35 min (12 atoms, 324 k-points) on 16 vCPUs, summing to 2.1 h.", "The learned potential PET-OMat, finite-difference Hessian to precondition DFT's relaxation, 6 runs: from 8 s (12 atoms) to 12 s (6 atoms) on 4 vCPUs (AMD EPYC), summing to 58 s.", "VASP, OFR2 relaxation, 5 runs (spin-polarised): from 19 min (6 atoms, 648 k-points, 3 steps) to 2.4 h (12 atoms, 120 k-points, 7 steps) on 16 vCPUs, summing to 5.4 h.", "VASP, OFR2 relaxation (12 atoms, 280 k-points, spin-polarised, 7 steps): 74 min on 32 vCPUs (AMD EPYC).", "VASP, OFR2 single point with band energies (12 atoms, 324 k-points, bands at 71 k-points, spin-polarised): 15 min on 16 vCPUs (Intel Xeon).", "Together these used 166 vCPU-hours."]}}